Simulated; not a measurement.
{"step": "Rh(CH2CHCHCH2)(Cp)* + H* → Rh(CH2CHCHCH2)* + CpH*", "covered_by": "H*, 20 in the cell, or 11.2 a nm²", "abbreviations": {"CpH": "cyclopentadiene, C5H6", "Cp": "cyclopentadienyl, C5H5"}, "face": "Rh(211)", "about": "Part of a network of reactions for the thermal atomic layer deposition of Rh on itself. The slab was cut from the crystal at rev-vdW-DF2's lattice (a = 3.811 Å), and is 8.4 Å thick, with its lowest 50% of atoms held. It has (111) terraces three atoms wide, between (100) steps. In rev-vdW-DF2's tests of this slab with Cl, CO and an adatom, a finer k-mesh than the energies' moved an energy of adsorption by up to 0.02 eV (1.3%), a wider cell (where the site was the same) by 0.006 eV (0.4%), and more held layers by 0.03 eV (1.7%), where the percentages are of those energies' mean size. The clean slab has no moment in rev-vdW-DF2, but r²SCAN+rVV10 has a magnetic state that is 2 meV an atom lower, which isn't used.", "method": "Plane-wave PAW DFT in our DFT code. rev-vdW-DF2 made the structures and vibrations, from starts that learned potentials proposed, and r²SCAN+rVV10, optB88-vdW and RPBE are single points on those structures. optB88-vdW is close kin to rev-vdW-DF2, so their agreement shows little. RPBE has no dispersion, so it binds large fragments too weakly, to the slab and to each other. A star marks what is adsorbed. Energies are electronic, with no zero-point energy unless they say so. PET-MAD ran with D3 dispersion. The slab is Rh120, with its lowest 60 atoms held, in a cell of 1.78 nm² by 25 Å, with a dipole correction. Its k-mesh is 2×2 shifted for structures and 2×2 shifted for energies, which are extrapolated from a Gaussian smearing of 0.2 eV. Each energy had a search for lower electronic states. rev-vdW-DF2's also tested for a magnet, and the other methods have spin only where it found one. In a bond or a structure the slab's atoms are marked (s) and the layer's (l), and z is from the slab's highest atom under the layer alone. Atoms count as bonded within 1.22 times the sum of their covalent radii plus 0.1 Å, and hollows of different stacking aren't told apart. Wavenumbers are with the slab held still, so by the reduced mass the stretch of a bond to one of its atoms is too low, by up to about half where that atom is much the lighter. The layer is held still too, so the stretch of a heavy atom's bond to one of its light atoms can be several times too low. The layer's copies are spectators, and whatever the equation names is added to them. Every structure has that same count, which stay whole on the slab but are arranged anew, and its energy is taken against the layer alone, as its own search arranged it, which needn't be the lowest way. What is added can squeeze the spectators into the rest of a small cell, which can cost more than on a wide face at this coverage. Only a metal atom that is added, bare or in a complex, may bond to spectators, and not if one of its ligands is their like. Any other bond to one counts as another species, and so as another step. Whether such a layer would form, or last at a process's temperature, isn't tested here. Each reactant and product is at its lowest found, in a cell of its own with the whole layer. But Rh(CH2CHCHCH2)(Cp)* was sought by landing the free molecule, so a lower form may lie behind a barrier. A path may pass through such a form, and the values still count from the given one.", "the_layer_alone_in_rev-vdW-DF2": {"copies_by_their_bonds": {"H to 2 Rh": 10, "H to 3 Rh": 10}}, "search": "The learned potential PET-MAD began 32 scans, tried tops in 32 further arrangements of the spectators, and refined the lowest. DFT tried 1 of its lowest paths, and a lower one may exist. Moves between sites, of the spectators too, are taken to be faster than the step.", "known_errors": ["Against 15 barriers of small molecules on Ru, Rh, Ir and NiAl, derived from measurements (three are those of functionals that match molecular beams, one of them RPBE), the mean absolute error was 0.41 eV (46% of the mean size) in rev-vdW-DF2, 0.50 (55%) in r²SCAN+rVV10, 0.35 (39%) in optB88-vdW and 0.16 (18%) in RPBE. On average rev-vdW-DF2 put the 7 from the gas 0.56 eV (77%) too low, the 5 splittings on the surface 0.29 eV (31%) too low and the 3 recombinations 0.28 eV (22%) too high. In rev-vdW-DF2, 29 differences between them of over 0.2 eV (0.87 on average) were 58% off, and 86% had the right sign. So rev-vdW-DF2 missed our pass mark (0.2 eV and 25%, with differences under 50% off and 85% right in sign). RPBE met it. Trends between faces are barely tested. No measured case had a halogen, a precursor or a large ligand, or was on Mo or a silicide.", "In all 26 whole reactions that were checked against tabulated enthalpies (of metal halides, carbonyls and RuO₄), all four methods put the way from the gaseous precursor to the film too far uphill, by a mean 1.6 to 1.9 eV a molecule (47% to 57% of the mean size). Their spread doesn't show this error, and how it's shared among the steps is unknown.", "That check is of clean faces. Among spectators only two values were checked, water's binding among O on Ru and CO's barrier to burning among O on Rh (with 0.44 of a layer, against the measured 0.5), and the mean absolute error was 0.18 eV (20% of the mean size) in rev-vdW-DF2, 0.33 (37%) in r²SCAN+rVV10, 0.18 (21%) in optB88-vdW and 0.27 (30%) in RPBE. These are too few for a pass.", "A lower arrangement may exist. A fragment that is no step's reactant has seldom had such a start.", "Of 161 random states and tops on covered faces, a search twice as long from another seed found one lower by over 0.1 eV for 29 (18%), by 1.12 eV at most, and only a higher one for 25. It found one for 1 of the 2 that had none.", "In 14 random cases with no spin in the narrower cells, VASP's r²SCAN+rVV10 gave the saddles' heights over their two ends within 0.008 eV of this program's on average (1.0% of their mean size), and 0.04 eV at worst."], "outcome": "The top is a saddle that was converged on DFT's forces, with a negative curvature along its mode. DFT relaxations from its two sides gave the structures before and after it. Those could stop at 0.05 eV/Å, so either may be a shelf and no true minimum. It's the highest point of a path of several stages, not all of which DFT followed.", "top_above_the_reactants_eV": {"covered": {"rev-vdW-DF2": 0.73, "r²SCAN+rVV10": 0.83, "optB88-vdW": 0.73, "RPBE": 0.61, "range": "0.22 eV, 30% of their mean size (0.10 eV without RPBE)"}}, "rates": {"about": "By transition-state theory, at kT/h over the highest in free energy of the top and the two sides, with no tunnelling, diffusion or count of equivalent paths. Where two fragments meet, a constant is per site, and is to be multiplied by both coverages. The adsorbate's atoms vibrate harmonically on a rigid slab, with imaginary modes and those under 50 cm⁻¹ raised to that, which understates the entropy of what is loosely bound. They leave out the layer's own vibrations and the entropy of its arrangements. The products apart have no energy here, so no rise to them is counted.", "°C": [200, 300, 400], "forward": {"rev-vdW-DF2_zero_point_change_to_the_top_eV": -0.03, "rev-vdW-DF2_prefactor_over_the_top_at_300_°C_per_s": "1.2e+13", "log10_rate_constant_per_s": {"rev-vdW-DF2": [5.6, 6.9, 7.9], "r²SCAN+rVV10": [4.5, 6.0, 7.1], "optB88-vdW": [5.6, 6.9, 7.9], "RPBE": [6.9, 8.0, 8.8], "range": [2.4, 2.0, 1.7], "range_without_RPBE": [1.1, 0.9, 0.8]}}}, "in_rev-vdW-DF2": {"apart": {"Rh(CH2CHCHCH2)(Cp)*": "Rh to 5 Rh; C to 1 Rh (×5)", "H*": "H to 2 Rh"}, "along_the_path": {"before": {"eV_against_the_top_on_the_structures_mesh": -0.41, "parting_Rh1–C18_Å": 2.38, "forming_C20–H22_Å": 2.46, "bonded": "Rh to 5 Rh; C to 1 Rh (×3); C to 2 Rh (×2); H to 1 Rh"}, "top": {"eV_against_the_top_on_the_structures_mesh": 0.0, "parting_Rh1–C18_Å": 2.25, "forming_C20–H22_Å": 1.42, "bonded": "Rh to 5 Rh; C to 1 Rh (×3); C to 2 Rh (×2)"}, "after": {"eV_against_the_top_on_the_structures_mesh": -0.71, "parting_Rh1–C18_Å": 2.17, "forming_C20–H22_Å": 1.1, "bonded": "Rh to 5 Rh; C to 1 Rh (×4); C to 2 Rh"}}, "at_the_top": {"bonds_to_the_slab_Å": {"Rh1–Rh(s)": [2.62, 2.62, 2.67, 2.73, 2.75], "C2–Rh(s)": [2.14], "C5–Rh(s)": [2.38, 2.5], "C7–Rh(s)": [2.18], "C12–Rh(s)": [2.13], "C14–Rh(s)": [2.4, 2.44]}, "own_bonds_Å": {"C2–C5": 1.42, "C5–C7": 1.46, "Rh1–C9": 2.15, "C7–C9": 1.47, "C12–C14": 1.45, "C14–C16": 1.43, "Rh1–C18": 2.25, "C16–C18": 1.41, "Rh1–C20": 2.26, "C12–C20": 1.49, "C18–C20": 1.48, "Rh1–H22": 1.71}, "bader_charge_e": 0.05, "bader_charges_e": {"Rh1": 0.24, "C2": -0.08, "C5": -0.11, "C7": -0.07, "C9": -0.09, "C12": -0.07, "C14": -0.13, "C16": -0.01, "C18": -0.09, "C20": -0.08}, "work_function_eV": {"the_layer_alone": 5.7, "with_it": 4.57}, "wavenumbers_cm-1": "765i 76 87 95 110 124 145 148 176 202 212 277 286 302 353 359 440 482 544 558 635 683 711 729 738 768 790 793 821 857 870 890 921 928 949 960 983 1007 1019 1031 1046 1070 1117 1163 1167 1210 1241 1300 1309 1357 1360 1380 1403 1449 1572 2709 2886 2950 2968 2997 3023 3029 3088 3109 3110 3129", "to_the_nearest_spectators_Å": ["H15–H(l) 2.31", "H6–H(l) 2.34", "H17–H(l) 2.35"]}}, "notes": ["Rh(CH2CHCHCH2)(Cp)* is bound differently on the clean face (Rh to 5 Rh; C to 2 Rh; C to 1 Rh (×4)), so the two faces' values are of unlike states.", "Some of the clean face's values are from a cell of another width.", "The clean face's top is no saddle.", "The two faces' tops are bound in unlike ways, so their difference includes a change of path."], "doubts": ["Some of these results are doubtful; see the notes after them."], "notes_on_the_results": {"doubts": ["Past the top the new bond has formed, but the products are still joined. DFT didn't follow the rest of the way, so the barrier may be too low."]}, "run_times": ["a search for a fragment's layers with the learned potential PET-MAD (162 atoms): 3,652 s on 16 vCPUs (AMD EPYC).", "anneals by molecular dynamics, and relaxations with a learned potential, and not DFT (140 atoms): 106 s on one shared H100.", "relaxations with a learned potential, and not DFT (140 atoms): 1 s on one shared H100.", "rev-vdW-DF2 relaxation of a slab in our DFT code, 4 runs (140 atoms): 114 to 231 s each on 16 vCPUs (AMD EPYC).", "rev-vdW-DF2 single point on a slab in our DFT code, with a search for lower electronic states, 4 runs (140 to 162 atoms): 67 to 1,032 s each on 16 vCPUs (AMD EPYC, Intel Xeon).", "a search for a fragment's poses with the learned potential PET-MAD (141 atoms): 1,648 s on 16 vCPUs (AMD EPYC).", "a search for a step's saddles with the learned potential PET-MAD, 2 runs (142 to 162 atoms): 4,051 to 7,213 s each on 16 vCPUs (AMD EPYC).", "a search for a fragment's poses among spectators with the learned potential PET-MAD (161 atoms): 1,698 s on 16 vCPUs (AMD EPYC).", "rev-vdW-DF2 search for a saddle and its ends in our DFT code, with the learned potential PET-MAD choosing the steps (162 atoms): 6,363 s on 16 vCPUs (Intel Xeon).", "r²SCAN+rVV10 single point on a slab in our DFT code, with a search for lower electronic states, 2 runs (140 to 162 atoms): 243 to 886 s each on 16 vCPUs (AMD EPYC, Intel Xeon).", "optB88-vdW single point on a slab in our DFT code, with a search for lower electronic states, 2 runs (140 to 162 atoms): 122 to 141 s each on 16 vCPUs (Intel Xeon).", "RPBE single point on a slab in our DFT code, with a search for lower electronic states, 2 runs (140 to 162 atoms): 107 to 112 s each on 16 vCPUs (AMD EPYC, Intel Xeon).", "rev-vdW-DF2 force constants of an adsorbate by finite differences in our DFT code, 4 runs (162 atoms): 2,224 to 5,858 s each on 16 vCPUs (Intel Xeon)."]}